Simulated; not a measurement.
{"material": "amorphous SiO₂/largely crystalline HfO₂ with an oxide layer of 75% In and 25% Sr", "family": "dipole layers between amorphous silica and largely crystalline hafnia", "design": {"dopant": "In", "codopant": "Sr", "share": 25}, "added_cations_1e14_per_cm2": {"In": 5.44, "Sr": 1.81}, "method": "Learned potentials made this structure. NEP89 quenched the two films, and PET-MAD relaxed them, and then, with every mass set to 25 u, melted the middle of the stack at 5000 K, held it at 3200 K for 4.5 ps, cooled it to 1400 K in 9 ps and then to 100 K, and relaxed it. r²SCAN at 500 eV (PAW, Γ point, dipole correction) then relaxed it for up to 12 steps, towards 0.12 eV/Å. Atoms tagged 0 stayed where the potentials put them, and those tagged 2 moved as one body. The undoped stacks' and crystalline oxides' values were calculated beforehand in the DFT code, with the same PAW files. A threshold shift is the vacuum step of a blank, which is the same stack with a layer of HfO₂, less this stack's.", "check_against_measurements": "This method missed its check: for six elements, differences between mean shifts were 0.32 V off, where 0.25 was allowed and predicting no change gives 0.44. That supports a large change's direction, and not its size. The other quantities are unchecked. No measured shift was compared for In. Measured with Sr alone, in other stacks: the most negative of five caps of unknown dose (Kirsch et al., Applied Physics Letters, 2008), whose shifts were 0.25 to 0.6 V in size (Sivasubramani et al., VLSI Symposium 2007).", "limits": "There is no silicon channel, gate metal or fixed charge, and the layer was put at the interface by hand. The potentials have no explicit long-range electrostatics. PET-MAD's energies favour large dipoles more than r²SCAN's do, so it probably exaggerates differences between layers. The slab's free faces can set its gap. The melt's height is fixed by an assumed volume for each oxide, which the added thickness mostly repeats.", "note": "This is one small glass. Its step scatters from glass to glass by 0.6 to 1.2 V, depending on the layer, so only the mean of many is a prediction. A state's shares are as the DFT code divides it among the atoms, and another division would give other shares.", "zero_of_the_shifts": "The blank only adds HfO₂ to HfO₂, which should shift nothing, yet its vacuum step lies 0.26 ± 0.05 V from that of the stack with no layer, for an unknown cause. So the zero of these shifts is unsure by about that much, and those from the blank were mostly more negative than the measured ones.", "threshold_shift_of_all_cells_V": {"mean": -0.549, "standard_error": 0.076, "cells": 127, "mean_from_the_stack_with_no_layer": -0.278}, "r2SCAN": {"vacuum_step_hafnia_less_silica_eV": -0.558, "slab_gap_eV": 2.761, "highest_filled_state_shares": {"O": 0.95, "Si": 0.0, "Hf": 0.04, "Sr": 0.0, "In": 0.0}, "lowest_empty_state_shares": {"O": 0.54, "Si": 0.02, "Hf": 0.06, "Sr": 0.04, "In": 0.34}, "threshold_shift_V": -0.808, "largest_force_left_eV_per_angstrom": 0.093, "dopants": {"In": {"effective_coordination_number": 4.69, "oxygen_bond_angstrom": 2.133, "share_of_its_oxygens_on_Si": 0.39, "share_of_its_oxygens_on_Hf": 0.61}, "Sr": {"effective_coordination_number": 4.63, "oxygen_bond_angstrom": 2.499, "share_of_its_oxygens_on_Si": 0.44, "share_of_its_oxygens_on_Hf": 0.67}}, "Si_O_Si_bridges": 41, "oxygens_on_one_Si": 15, "O_O_bonds": 0}, "structure_from_the_learned_potentials": {"cell_angstrom": [10.5, 10.5, 29.0], "elements": "O O O O O Si Si O Si Si Si Si O O O O O O Si O O O Si O Si Si O Si Si O O O O O O Si O O O O Si O O O O Si Si Si O O O Si Si Si O O O O O O O Si O O O Si O O Si Si O O Hf O O O Hf Hf O O O O Hf O O Hf O O Hf O Hf O O O Hf O O O O O Hf Hf O O O O O O O Hf O O O O O O O Hf Hf Hf Hf O O O O O Hf O O Hf Hf O O Hf Hf O O Hf Hf O Hf Hf O O O O Sr In O O In O O O In O In Sr O In In O O", "tags": "0001110111010010110000111011001110100011000101001010110000100111100011111221121121211121112222111222211222222112111211222111222222121121121112211111111111111111111", "positions_angstrom": [[0.65, 7.372, 8.594], [7.923, 1.244, 8.822], [8.606, 9.774, 5.81], [2.641, 2.855, 13.324], [2.004, 8.412, 12.853], [7.675, 6.92, 9.962], [7.054, 9.508, 6.252], [6.406, 7.676, 10.622], [7.968, 2.838, 9.222], [5.4, 6.856, 11.592], [3.577, 5.791, 7.184], [3.327, 7.857, 18.999], [9.646, 9.429, 8.117], [1.666, 3.479, 5.258], [9.024, 7.777, 10.128], [0.365, 2.667, 7.356], [9.437, 5.104, 12.627], [2.28, 6.702, 10.813], [6.63, 6.561, 6.988], [2.725, 1.775, 6.879], [2.504, 6.864, 6.585], [7.392, 6.573, 8.432], [2.856, 2.607, 11.744], [1.941, 1.31, 11.248], [6.552, 0.377, 13.728], [6.426, 0.661, 8.56], [5.57, 0.518, 9.911], [8.428, 4.333, 11.584], [10.016, 9.482, 6.549], [9.395, 3.806, 5.485], [9.021, 3.343, 10.391], [7.738, 5.517, 10.732], [2.844, 9.395, 10.473], [0.58, 0.2, 6.366], [6.659, 0.929, 12.198], [1.262, 1.297, 7.369], [8.175, 3.65, 7.798], [7.003, 2.709, 5.558], [6.538, 2.887, 10.086], [6.087, 6.455, 12.986], [0.353, 3.848, 6.209], [1.536, 0.612, 8.797], [5.041, 6.431, 7.276], [4.446, 2.243, 11.597], [3.737, 4.37, 6.439], [2.747, 8.112, 11.481], [5.783, 1.675, 5.868], [3.136, 2.977, 5.874], [7.996, 10.306, 14.356], [4.432, 2.27, 5.141], [3.488, 6.369, 18.048], [7.929, 3.869, 6.211], [3.094, 5.401, 10.241], [1.686, 0.023, 10.274], [6.676, 9.743, 7.825], [6.801, 7.912, 6.082], [5.627, 1.62, 7.502], [6.175, 0.134, 5.426], [4.261, 7.912, 12.068], [0.434, 5.36, 6.826], [0.163, 8.031, 6.132], [10.206, 8.516, 9.326], [0.362, 9.535, 10.451], [7.391, 3.547, 12.536], [1.835, 8.417, 18.524], [0.928, 6.899, 7.038], [2.892, 5.455, 8.616], [7.207, 5.324, 6.101], [5.843, 1.697, 11.01], [9.171, 6.188, 13.849], [2.584, 3.96, 10.832], [4.637, 5.656, 10.769], [6.587, 2.656, 18.598], [1.486, 0.219, 21.846], [10.231, 8.324, 23.857], [6.678, 6.688, 20.157], [6.743, 7.784, 18.247], [3.234, 1.635, 22.33], [10.048, 9.327, 19.43], [8.267, 3.748, 18.121], [6.735, 0.265, 23.801], [3.338, 6.77, 20.27], [10.232, 6.884, 22.333], [3.284, 9.272, 20.146], [5.966, 6.026, 17.803], [8.401, 5.278, 19.667], [4.982, 7.998, 22.043], [3.294, 1.34, 20.23], [1.468, 10.189, 19.821], [5.007, 1.206, 18.256], [4.983, 9.472, 23.432], [8.494, 5.47, 21.847], [3.233, 0.266, 23.803], [8.48, 7.996, 22.045], [4.487, 5.836, 16.367], [4.873, 3.751, 18.044], [7.885, 5.827, 14.836], [6.729, 8.324, 23.859], [4.982, 2.75, 22.04], [6.734, 5.514, 23.802], [4.983, 4.221, 23.43], [3.204, 2.52, 18.518], [8.553, 6.832, 18.256], [10.236, 5.515, 23.807], [3.233, 5.516, 23.804], [3.234, 8.326, 23.857], [8.494, 0.218, 21.847], [1.485, 5.468, 21.848], [10.235, 0.264, 23.804], [10.408, 7.693, 18.137], [6.598, 4.123, 19.977], [8.483, 2.747, 22.044], [0.771, 5.967, 17.83], [10.23, 1.281, 20.124], [2.925, 6.49, 15.292], [1.482, 7.997, 22.046], [8.12, 1.068, 18.068], [1.28, 5.09, 19.629], [3.231, 6.886, 22.332], [6.73, 6.885, 22.333], [1.483, 9.471, 23.432], [4.901, 4.223, 15.147], [2.822, 2.336, 16.36], [3.18, 4.143, 19.877], [4.988, 0.222, 21.846], [10.235, 3.074, 23.854], [8.483, 9.47, 23.432], [6.731, 3.076, 23.856], [1.486, 2.747, 22.043], [1.485, 4.22, 23.432], [8.497, 0.074, 19.821], [3.235, 3.075, 23.856], [4.75, 8.564, 18.441], [4.891, 5.289, 19.605], [6.732, 1.637, 22.331], [10.325, 6.657, 20.151], [6.887, 9.384, 19.554], [8.486, 4.22, 23.431], [4.98, 10.381, 19.742], [6.753, 1.394, 20.227], [7.018, 8.072, 14.589], [10.234, 1.634, 22.33], [4.984, 5.471, 21.846], [5.324, 7.396, 15.456], [5.714, 9.451, 13.822], [7.462, 8.716, 16.499], [1.252, 4.739, 15.772], [6.456, 4.61, 13.934], [5.915, 1.528, 14.657], [1.401, 3.492, 18.21], [8.74, 0.014, 16.356], [10.375, 9.154, 16.55], [10.216, 1.581, 16.369], [1.853, 0.786, 18.28], [1.537, 0.546, 16.29], [2.673, 10.102, 14.929], [3.569, 8.308, 14.415], [0.14, 8.858, 14.076], [0.012, 6.413, 14.658], [4.028, 2.262, 14.755], [10.032, 2.556, 18.345], [10.069, 4.105, 19.946], [8.645, 7.689, 13.377]]}, "structure_after_r2SCAN": {"cell_angstrom": [10.5, 10.5, 29.0], "elements": "O O O O O Si Si O Si Si Si Si O O O O O O Si O O O Si O Si Si O Si Si O O O O O O Si O O O O Si O O O O Si Si Si O O O Si Si Si O O O O O O O Si O O O Si O O Si Si O O Hf O O O Hf Hf O O O O Hf O O Hf O O Hf O Hf O O O Hf O O O O O Hf Hf O O O O O O O Hf O O O O O O O Hf Hf Hf Hf O O O O O Hf O O Hf Hf O O Hf Hf O O Hf Hf O Hf Hf O O O O Sr In O O In O O O In O In Sr O In In O O", "tags": "0001110111010010110000111011001110100011000101001010110000100111100011111221121121211121112222111222211222222112111211222111222222121121121112211111111111111111111", "positions_angstrom": [[0.65, 7.372, 8.594], [7.923, 1.244, 8.822], [8.606, 9.774, 5.81], [2.582, 2.839, 13.262], [1.991, 8.604, 12.798], [7.663, 6.903, 9.971], [7.054, 9.508, 6.252], [6.372, 7.612, 10.629], [7.966, 2.84, 9.206], [5.339, 6.809, 11.591], [3.577, 5.791, 7.184], [3.117, 8.082, 18.628], [9.646, 9.429, 8.117], [1.666, 3.479, 5.258], [8.998, 7.793, 10.122], [0.365, 2.667, 7.356], [9.518, 5.072, 12.575], [2.23, 6.69, 10.852], [6.63, 6.561, 6.988], [2.725, 1.775, 6.879], [2.504, 6.864, 6.585], [7.392, 6.573, 8.432], [2.806, 2.61, 11.702], [1.943, 1.263, 11.231], [6.578, 0.43, 13.533], [6.426, 0.661, 8.56], [5.497, 0.554, 9.853], [8.493, 4.307, 11.548], [10.016, 9.482, 6.549], [9.395, 3.806, 5.485], [9.047, 3.31, 10.349], [7.791, 5.499, 10.717], [2.835, 9.338, 10.368], [0.58, 0.2, 6.366], [6.665, 1.0, 12.025], [1.262, 1.297, 7.369], [8.175, 3.65, 7.798], [7.003, 2.709, 5.558], [6.508, 2.939, 9.998], [6.001, 6.407, 12.996], [0.353, 3.848, 6.209], [1.536, 0.612, 8.797], [5.041, 6.431, 7.276], [4.405, 2.302, 11.518], [3.737, 4.37, 6.439], [2.726, 8.123, 11.464], [5.783, 1.675, 5.868], [3.136, 2.977, 5.874], [8.065, 10.409, 14.011], [4.432, 2.27, 5.141], [3.372, 6.582, 17.694], [7.929, 3.869, 6.211], [3.036, 5.391, 10.246], [1.698, -0.009, 10.252], [6.676, 9.743, 7.825], [6.801, 7.912, 6.082], [5.627, 1.62, 7.502], [6.175, 0.134, 5.426], [4.227, 7.899, 12.038], [0.434, 5.36, 6.826], [0.163, 8.031, 6.132], [10.194, 8.506, 9.32], [0.351, 9.521, 10.458], [7.453, 3.512, 12.474], [1.631, 8.621, 18.127], [0.928, 6.899, 7.038], [2.892, 5.455, 8.616], [7.207, 5.324, 6.101], [5.784, 1.766, 10.91], [9.147, 6.226, 13.715], [2.492, 3.946, 10.781], [4.581, 5.613, 10.769], [6.333, 2.87, 18.224], [1.252, 0.47, 21.463], [9.996, 8.576, 23.473], [6.428, 6.93, 19.796], [6.503, 7.989, 17.81], [3.0, 1.887, 21.947], [9.812, 9.572, 18.94], [7.987, 3.96, 17.728], [6.501, 0.517, 23.418], [3.089, 7.0, 19.894], [9.998, 7.135, 21.95], [3.057, 9.494, 19.765], [5.89, 6.104, 17.565], [8.075, 5.49, 19.267], [4.748, 8.25, 21.66], [3.096, 1.56, 19.862], [1.22, 10.38, 19.455], [4.775, 1.426, 17.856], [4.749, 9.723, 23.048], [8.26, 5.722, 21.464], [2.999, 0.518, 23.42], [8.246, 8.248, 21.662], [4.432, 5.806, 16.154], [4.594, 3.998, 17.681], [7.919, 5.79, 14.726], [6.495, 8.576, 23.476], [4.748, 3.001, 21.656], [6.5, 5.766, 23.419], [4.749, 4.473, 23.047], [2.94, 2.74, 18.19], [8.345, 7.062, 17.925], [10.002, 5.767, 23.423], [2.999, 5.768, 23.421], [3.0, 8.578, 23.474], [8.26, 0.47, 21.464], [1.251, 5.72, 21.464], [10.001, 0.516, 23.421], [10.216, 7.876, 17.716], [6.341, 4.303, 19.638], [8.249, 2.999, 21.661], [0.623, 6.182, 17.444], [9.988, 1.51, 19.749], [3.013, 6.54, 14.941], [1.248, 8.248, 21.663], [7.921, 1.296, 17.688], [1.027, 5.332, 19.284], [2.997, 7.138, 21.949], [6.496, 7.137, 21.95], [1.249, 9.723, 23.049], [4.86, 4.157, 14.967], [2.604, 2.557, 16.09], [2.932, 4.375, 19.542], [4.754, 0.474, 21.463], [10.001, 3.326, 23.471], [8.249, 9.722, 23.049], [6.497, 3.327, 23.472], [1.252, 2.998, 21.659], [1.251, 4.472, 23.048], [8.263, 0.282, 19.439], [3.001, 3.326, 23.473], [4.531, 8.796, 18.066], [4.646, 5.514, 19.303], [6.498, 1.889, 21.948], [10.193, 6.96, 19.747], [6.675, 9.59, 19.114], [8.252, 4.472, 23.048], [4.756, 10.604, 19.359], [6.513, 1.597, 19.833], [6.927, 8.077, 14.382], [10.0, 1.885, 21.947], [4.75, 5.723, 21.462], [5.347, 7.524, 15.488], [5.725, 9.512, 13.628], [7.478, 8.902, 16.179], [1.207, 4.831, 15.433], [6.493, 4.514, 13.89], [5.949, 1.554, 14.506], [1.148, 3.707, 17.893], [8.662, 0.24, 16.02], [10.372, 9.44, 16.051], [10.068, 1.83, 16.005], [1.626, 0.988, 17.943], [1.357, 0.701, 15.95], [2.979, 10.451, 14.879], [3.51, 8.489, 14.394], [-0.158, 9.051, 13.542], [-0.031, 6.65, 14.466], [3.973, 2.089, 14.682], [9.778, 2.792, 17.974], [9.78, 4.384, 19.548], [8.494, 7.627, 13.12]]}, "run_times": ["melt and quench of 2 cells with the learned potential PET-MAD, 64 runs (163 atoms): 2,027 to 4,912 s each on 4 vCPUs (AMD EPYC, Intel Xeon).", "r²SCAN relaxation, 127 runs (163 atoms): 136 to 1,043 s each on 16 vCPUs (AMD EPYC, Intel Xeon).", "HSE06 single point, 4 runs (163 atoms): 420 to 833 s each on 16 vCPUs (AMD EPYC, Intel Xeon)."]}